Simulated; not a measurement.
{"formula": "Ag4MnTe4", "space_group": "I-42m", "property": "band gap", "method": {"name": "HSE06, without phonons or spin–orbit coupling", "program": "dft", "known_error": "In our tests HSE06 left no gap in two magnets that are measured to have one of about 1 eV or more."}, "notes": ["The calculation keeps the crystal's symmetry, so it could miss a gap that needs orbitals or charges to order, or atoms to pair.", "The remaining notes are on the crystal's structure and ground state.", "r²SCAN+rVV10 can give a metal moments that are too large, or that the real one lacks, and can choose the wrong order."], "caution": "The crystal's structure or ground state is in some doubt; see the notes after the results.", "structure": {"cell": {"a": 6.289, "c": 12.904}, "sites": [["Ag", "4c", 0, 0.5, 0], ["Ag", "4e", 0, 0, 0.2416], ["Mn", "2a", 0, 0, 0], ["Te", "8i", 0.2543, 0.2543, 0.1244]], "relaxed_in": "r²SCAN+rVV10", "starting_structure": "a calculated one from the Alexandria database"}, "values": {"band_gap_eV": 0.0}, "ground_state": {"method": "r²SCAN+rVV10", "program": "dft", "energy_above_hull_meV_per_atom": 108, "band_gap_eV": 0.0, "band_gap_with_spin_orbit_eV": 0.0, "magnetic_order": "antiferromagnetic", "kind_of_order_is_decided_in_this_method": false}, "notes_on_the_results": {"notes": ["The remaining notes are on the crystal's structure and ground state.", "The magnetic order is undecided, since the lowest states are too close to rank with confidence.", "In its magnetic order, a distortion strains the crystal by up to 0.3% and shifts atoms by up to 0.03 Å, which is averaged out in the structure that is given."]}, "run_times": {"this_property": ["HSE06 single point with band energies, 2 runs (18 atoms, 45 k-points, bands at 10 k-points, spin-polarised): 2.5 to 3.0 min each on 32 vCPUs (AMD EPYC).", "PBEsol+U single point, 2 runs (18 atoms, 8 k-points, spin-polarised): 20 to 22 s each on 4 vCPUs (AMD EPYC).", "PBEsol+U search for the lowest filling of the orbitals (18 atoms, 8 k-points, spin-polarised, light settings): 2.2 min on 4 vCPUs (AMD EPYC).", "Together these used 3.1 vCPU-hours."]}}